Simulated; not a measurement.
{"formula": "NiCrN2", "space_group": "I-42d", "property": "plasma frequency and Fermi velocity", "method": {"name": "r²SCAN", "program": "The DFT code and BoltzTraP2 26.3.1", "known_error": "In our tests on 28 metals, its plasma frequencies missed the measured ones by 13% in the median and were mostly too high, most of all in the magnets Fe and FeSn, at 1.7 and 2.6 times the measured."}, "notes": ["BoltzTraP2 interpolated the bands from 4641 irreducible k-points. The sums over the Fermi surface are at 300 K, without spin–orbit coupling. The plasma frequency is Drude's, unscreened. All electrons are taken to have one mean free path λ, which isn't calculated. Correlations that make electrons heavier are left out.", "These are the figures of the magnetic order that is given, and can change much with that order.", "The remaining notes are on the crystal's structure and ground state.", "r²SCAN can give a metal moments that are too large, or that the real one lacks, and can choose the wrong order."], "values": {"plasma_frequency_eV": 2.79, "rms_fermi_velocity_1e5_m_per_s": 3.25, "resistivity_times_mean_free_path_1e-16_ohm_m2": 22.2, "lowest_plasma_frequency_eV": 2.73, "highest_plasma_frequency_eV": 2.92, "resistivity_times_mean_free_path_along_best_axis_1e-16_ohm_m2": 20.6, "resistivity_times_mean_free_path_along_worst_axis_1e-16_ohm_m2": 23.1, "spin_polarisation_of_current_percent": 100}, "structure": {"cell": {"a": 4.354, "c": 8.671}, "sites": [["Ni", "4a", 0, 0, 0], ["Cr", "4b", 0, 0, 0.5], ["N", "8d", 0.2715, 0.25, 0.125]], "relaxed_in": "r²SCAN", "starting_structure": "a calculated one from the Alexandria database"}, "ground_state": {"method": "r²SCAN", "program": "dft", "energy_above_hull_meV_per_atom": 106, "magnetic_order": "ferrimagnetic"}, "notes_on_the_results": {"notes": ["The plasma frequency is 2.73 eV in the ab plane and 2.92 along c, with a root mean square of 2.79.", "The resistivity times λ is 23.1 × 10⁻¹⁶ Ω m² in the ab plane and 20.6 along c, with a harmonic mean of 22.2.", "The mean plasma frequency is 0.00 eV for the spin of the positive moments and 2.79 eV for the spin of the negative moments, which add in squares. In these sums the two spins have 0.00 and 0.29 states per eV and atom. With one relaxation time, the current's spin polarisation is 100%, in favour of the spin of the negative moments."]}, "run_times": {"this_property": ["r²SCAN single point with band energies, 13 runs (8 atoms, 1,024 k-points, spin-polarised): from 11 s (bands at 288 k-points) to 47 s (bands at 773 k-points) on 16 vCPUs, summing to 4.9 min.", "BoltzTraP2, band interpolation and Boltzmann transport, 3 runs (8 atoms, 7 bands): from 4 s (89 irreducible k-points) to 17 s (1,590 irreducible k-points) on 4 vCPUs (AMD EPYC), summing to 26 s.", "BoltzTraP2, band interpolation and Boltzmann transport (8 atoms, 7 bands, 4,641 irreducible k-points): 93 s on 32 vCPUs (Intel Xeon).", "Together these used 2.2 vCPU-hours."]}}